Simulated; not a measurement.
{"formula": "Mg14CoFeO16", "space_group": "Pmmm", "property": "altermagnetism and spin splitting", "method": {"name": "r²SCAN+U (U = 2.3 eV on Co and 2.5 eV on Fe)", "program": "dft", "known_error": "Its classing of a given order agreed with a second analysis for all 137 antiferromagnets in our tests, so it is as sure as the calculated order and structure."}, "notes": ["In the calculated order, spins are opposed in all of the Co–Co pairs at 4.20 Å and in all of the Fe–Fe pairs at 4.20 Å. The real crystal's pattern can be another.", "The remaining notes are on the crystal's structure and ground state.", "In our tests on oxides, the gap in r²SCAN with a U missed measured ones by 0.5 eV on average, and was about as often too wide as too narrow.", "r²SCAN+U can choose the wrong magnetic order, or give one to a crystal that really has none."], "caution": "The crystal's structure or ground state is in some doubt; see the notes after the results.", "values": {"is_altermagnet": false, "largest_spin_moment_within_a_sphere_μB": 3.42}, "structure": {"cell": {"a": 4.204, "b": 8.45, "c": 8.452}, "sites": [["Mg", "1a", 0, 0, 0], ["Mg", "1e", 0, 0.5, 0], ["Mg", "2o", 0.5, 0.2495, 0], ["Mg", "2p", 0.5, 0.2472, 0.5], ["Mg", "2s", 0.5, 0, 0.2499], ["Mg", "2t", 0.5, 0.5, 0.2476], ["Mg", "4u", 0, 0.2499, 0.2502], ["Co", "1c", 0, 0, 0.5], ["Fe", "1g", 0, 0.5, 0.5], ["O", "1b", 0.5, 0, 0], ["O", "1d", 0.5, 0, 0.5], ["O", "1f", 0.5, 0.5, 0], ["O", "1h", 0.5, 0.5, 0.5], ["O", "2m", 0, 0.2496, 0], ["O", "2n", 0, 0.2467, 0.5], ["O", "2q", 0, 0, 0.2459], ["O", "2r", 0, 0.5, 0.244], ["O", "4v", 0.5, 0.2502, 0.2511]], "relaxed_in": "r²SCAN+U (U = 2.3 eV on Co and 2.5 eV on Fe)", "starting_structure": "a calculated one from the Materials Project"}, "ground_state": {"method": "r²SCAN+U", "program": "dft", "energy_above_hull_meV_per_atom": 10, "magnetic_order": "antiferromagnetic"}, "notes_on_the_results": {"notes": ["It isn't an altermagnet, since a translation takes one spin's atoms to the other's, which makes the two spins' bands the same at every k-point. None of the orders that were searched is one.", "The remaining notes are on the crystal's structure and ground state.", "The lowest calculated mixture of competing phases rests on the fitted energy of Co, with which that metal's compounds are usually off by 0.1 eV for each of its atoms, and seldom by over 0.3. Alloys and other metal-rich compounds of Co are left out in r²SCAN+U, and one of them might lower the mixture."]}}